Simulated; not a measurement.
{"formula": "Ca5Al2Sb6", "space_group": "Pbam", "property": "dielectric response", "method": {"name": "r²SCAN perturbation theory for the field, and r²SCAN+rVV10 finite displacements for the vibrations, at 0 K", "program": "dft", "known_error": "In our tests against measurements, in r²SCAN, electronic permittivities of main-group and closed-shell compounds were typically 4% too high (65 crystals), and static ones under 20 were 4% off (85, mostly measured at room temperature)."}, "notes": ["In our tests on crystals that have gaps under 1.5 eV and no Pb or Bi, the electronic permittivity was up to 40% off.", "The indices and the reflectance, at normal incidence, hold well below the gap and above the vibrations, and the polarisability is by Clausius and Mossotti's relation. A single permittivity is a mean over directions, and the single index and the reflectance follow from the mean electronic permittivity. The principal indices are listed lowest first, and the birefringence is their spread.", "Tensors have x along a and y in the plane of a and b, and a Born tensor is that of the atom at its site's listed position, with a row for each direction of the field. An element's sites are numbered in the structure's order.", "The listed frequencies are harmonic, at Γ and transverse, with each degenerate set given once. Stability away from Γ wasn't calculated.", "The values leave out spin–orbit coupling."], "caution": "Some of these results are doubtful; see the notes after them.", "values": {"static_permittivity": 17.8, "electronic_permittivity": 11.8, "ionic_permittivity": 5.96, "refractive_index": 3.44, "principal_refractive_indices": [3.298, 3.378, 3.641], "birefringence": 0.344, "reflectance_below_the_gap": 0.302, "electronic_polarisability_Å3_per_formula_unit": 70.3, "static_permittivity_tensor": [[16.7, 0, 0], [0, 20.4, 0], [0, 0, 16.3]], "electronic_permittivity_tensor": [[10.9, 0, 0], [0, 13.3, 0], [0, 0, 11.4]], "born_charges_e": [{"site": "Ca1", "mean": 2.63, "tensor": [[2.71, 0.45, 0], [0.28, 3.05, 0], [0, 0, 2.14]]}, {"site": "Ca2", "mean": 2.12, "tensor": [[2.4, -0.59, 0], [-0.85, 1.91, 0], [0, 0, 2.03]]}, {"site": "Ca3", "mean": 2.44, "tensor": [[2.32, 0.12, 0], [0.12, 2.42, 0], [0, 0, 2.56]]}, {"site": "Al", "mean": 1.85, "tensor": [[1.95, -0.18, 0], [0.34, 1.49, 0], [0, 0, 2.11]]}, {"site": "Sb1", "mean": -2.5, "tensor": [[-2.78, 0, 0], [-0.31, -2.45, 0], [0, 0, -2.25]]}, {"site": "Sb2", "mean": -2.03, "tensor": [[-2.04, -0.36, 0], [-0.58, -1.73, 0], [0, 0, -2.32]]}, {"site": "Sb3", "mean": -3.19, "tensor": [[-3.21, -0.17, 0], [0.08, -3.16, 0], [0, 0, -3.22]]}], "infrared_active_frequencies_cm-1": [54, 61, 63, 68, 76, 83, 84, 84, 90, 104, 116, 118, 120, 125, 142, 144, 155, 161, 170, 174, 174, 176, 185, 196, 203, 224, 225, 243, 244, 276, 297, 308], "permittivity_that_each_adds": [0.05, 0.0, 0.01, 0.03, 0.03, 0.02, 0.07, 0.05, 0.01, 0.14, 0.02, 0.15, 0.94, 0.08, 0.03, 0.09, 0.14, 0.59, 0.27, 0.91, 1.27, 0.09, 0.15, 0.26, 0.07, 0.03, 0.02, 0.03, 0.08, 0.22, 0.07, 0.06], "other_optical_frequencies_cm-1": [40, 47, 54, 56, 59, 60, 61, 66, 69, 74, 75, 80, 81, 88, 89, 98, 107, 113, 124, 135, 136, 136, 146, 151, 152, 155, 158, 165, 170, 170, 182, 184, 186, 190, 200, 204, 250, 251, 275, 276, 277, 299, 314], "highest_polar_longitudinal_frequency_cm-1": 310}, "structure": {"cell": {"a": 12.033, "b": 14.018, "c": 4.456}, "sites": [["Ca", "2a", 0, 0, 0], ["Ca", "4g", 0.0922, 0.2477, 0], ["Ca", "4g", 0.1742, 0.513, 0], ["Al", "4h", 0.169, 0.7117, 0.5], ["Sb", "4g", 0.1612, 0.8212, 0], ["Sb", "4h", 0.0241, 0.4002, 0.5], ["Sb", "4h", 0.1562, 0.0939, 0.5]], "relaxed_in": "r²SCAN+rVV10", "starting_structure": "a calculated one from the Materials Project"}, "ground_state": {"method": "r²SCAN+rVV10", "program": "dft", "energy_above_hull_meV_per_atom": 0, "magnetic_order": "none"}, "notes_on_the_results": {"notes": ["The least direct gap is only 0.37 eV in r²SCAN+rVV10, whose gaps are usually too narrow, so the electronic permittivity and the figures that grow with it may be too large. In our tests r²SCAN's ε∞ was 7% above measurement in GaAs, but 29% in Cu₂O, whose band edge has d states.", "Of the 5.96 that the ions add to the mean permittivity, 1.27 comes from the vibration at 174 cm⁻¹ (kinetic energy 72% Ca and 28% Sb), 0.94 from that at 120 cm⁻¹ (54% Sb and 45% Ca) and 0.91 from that at 174 cm⁻¹ (80% Ca and 19% Sb). The lowest vibration that adds 0.1 or more is at 104 cm⁻¹ (53% Sb and 47% Ca), and adds 0.14. The polar vibrations' mean frequency, weighted by what each adds and taken over inverse squares, is 150 cm⁻¹. That leaves out those under 76 cm⁻¹, which together add only 0.08.", "The lowest optical vibration's kinetic energy is 81% Sb and 17% Ca, and the highest one's 84% Al and 12% Sb.", "The structure's symmetry forbids piezoelectricity.", "The remaining notes are on the crystal's structure and ground state.", "The ground state's band edges weren't searched for again with spin–orbit coupling, so its gap with that may be too wide.", "In r²SCAN+rVV10, a gap as narrow as this crystal's is often half the real one, or less."]}, "run_times": {"this_property": ["r²SCAN+rVV10 finite-difference Γ-point phonons with their ground state (26 atoms, 81 k-points): 12 min on 16 vCPUs (AMD EPYC).", "r²SCAN DFPT permittivity and Born charges with their ground state (26 atoms, 81 k-points, 216-point k-mesh for the density and further k-points of its own for the field's response): 3.6 min on 16 vCPUs (AMD EPYC).", "Together these used 4.3 vCPU-hours."]}}